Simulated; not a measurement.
{"property": "hyperfine couplings of a paramagnetic defect, as ESR and ENDOR would see them", "host": "α-Al₂O₃", "formula": "Al2O3", "defect": "Ga on a site of Al next to a vacancy of O", "symbol": "Ga_Al–v_O", "charge": -1, "spin_S": "1/2", "method": "Every coupling is calculated by DFT, and not measured, in the plane-wave PAW program VASP 6.6.1 (a patched build), with the tensors as in Szász, Hornos, Marsman and Gali (Phys. Rev. B 88, 075202). Each is under its method's name: the screened hybrid HSE06; DD-PBE0, an unscreened hybrid with a share of 1/ε∞ = 0.322 of exact exchange (with ε∞ from r²SCAN in our DFT code); the meta-GGA r²SCAN; or the GGA PBEsol. With less exact exchange a trapped carrier tends to spread further. The cell has 190 sites, on r²SCAN's lattice from our DFT code, with the Γ point alone, a cutoff of 405 eV and the PAW files Al_GW, Ga_d_GW and O. The starting structure and the spin came from an earlier search over sites, shapes and spins, in r²SCAN and HSE06 in our DFT code. HSE06 relaxed it at that spin, aiming at forces under 0.05 eV/Å. Each method was then made self-consistent at that one structure and spin, from HSE06's orbitals. The contact term includes VASP's perturbative term for the core's polarisation at O, which VASP finds with a GGA's potential in every method. It leaves out the frozen core's polarisation at Al and Ga. The calculation is scalar-relativistic, with no spin–orbit coupling, and so has no g shift and no orbital term. It has no vibrations either. Nuclear spins, moments and abundances are from EasySpin's table, after Stone (IAEA INDC(NDS)-0658 and 0650).", "lab_check": "For nuclei other than transition-metal guests' own, the method passed its check against 73 measured couplings of 45 centres: HSE06's median error in a coupling's size was 7%, with 65 within 30%. DD-PBE0's was 7%, r²SCAN's 10% and PBEsol's 19%. HSE06's median error in 16 measured quadrupole couplings' sizes was 8%, and 58 of 71 centres had the point group of their source's model. Signs weren't checked, and many of the measured values were read from abstracts or from others' tables. Another 8 measured centres have no finished calculation.", "known_error": "In tests in HSE06 on a few centres, the largest coupling of the atom with the most spin changed by up to 7% in a cell twice as large (5 centres, in SiC, AlN, Si₃N₄ and HfO₂), by up to 3% with a higher cutoff and finer grids (9 centres), and by under 1% when relaxed further (10). In the first two of those tests, weaker couplings changed by up to 11% and 6%. All of those were at the Γ point. For five more centres in smaller cells of InGaZnO₄, In₂O₃ and ZnO, three of them at a mean-value point, the higher cutoff and finer grids changed none by over 4%. In narrower gaps the spin reaches further, and the errors are larger: for Se⁺ in Si, in PBEsol, 512 sites on a mesh changed the nearest Si's coupling by about 20%, and a weaker one by over a factor of two. Each PAW file was tested on a few small radicals or free ions, against all-electron X2C in PySCF in the same functional, with the coupling's operator by our own code. Each isotope below has VASP's error in a for the worst test with s-like spin, and for the worst with pure p or d spin, whose a comes from polarisation alone, where there was such a test. Those errors are percentages of the all-electron HSE06 value, and a positive one lies on the side away from zero. With p or d spin, much of r²SCAN's and PBEsol's difference from HSE06 in a is this error in the core's treatment, so b and the atoms' spins compare the functionals more fairly. The field gradients weren't tested in that way. Quadrupole couplings of B, Zn, Ga, Ge and In may be somewhat off. Searching 61 defects again, with three times the random moves, found a lower state at 7 of their 183 stable charges (4%).", "definitions": "Couplings are for H = S·A·I, with the state's whole spin S, and include the sign of the isotope's magnetic moment. The isotropic part a is the contact term. The axial part b is half of the dipolar principal value of largest size, so an axial tensor has a + 2b along its axis and a − b across it. At g = 2, 28.0 MHz splits a line by 1 mT. Vzz is the electric field gradient's principal value of largest size, and η is |Vxx − Vyy|/|Vzz|. In the methods other than HSE06, b and Vzz are from the principal values whose axes lie nearest to HSE06's. An atom's spin is the net spin, in electrons, of all the space that is nearer to it than to any other atom, so a vacancy's is shared among its neighbours. The parts by angular momentum are those within its PAW sphere, which misses much of a diffuse orbital and can take in some of a neighbour's. Places are in Å from the defect's middle. They and the axes are in the Cartesian frame of the primitive cell below. A small v is a vacancy.", "notes": ["The quadrupole coupling of Al may be somewhat too small, through its PAW file."], "structure_in_HSE06": {"in_words": "One Ga lies 0.80 Å from a 6-fold site of Al, with 4 O at 1.99 to 2.56 Å and 2 Al at 2.51 to 2.59 Å. A 4-fold site of O is empty, 1.11 Å from the Ga.", "atoms_as_element_x_y_z_spin": ["Ga 0.34 0.40 -0.17 0.29", "Al 0.64 -1.84 1.08 0.23", "Al -1.81 -0.43 1.50 0.01", "O 2.26 0.80 0.21 0.00", "Al -1.81 -0.29 -1.27 0.14", "O -0.17 2.49 0.21 0.03", "O 1.31 -0.35 -2.01 0.02", "O -2.47 -1.63 0.18 0.00", "O -1.02 0.99 -2.25 0.08", "O -2.56 0.87 0.17 0.03"]}, "spin_on_all_atoms_by_element": {"HSE06": {"Al": 0.39, "Ga": 0.29, "O": 0.31}, "DD-PBE0": {"Al": 0.4, "Ga": 0.3, "O": 0.31}, "r²SCAN": {"Al": 0.4, "Ga": 0.29, "O": 0.31}, "PBEsol": {"Al": 0.38, "Ga": 0.28, "O": 0.33}}, "isotopes": {"⁶⁹Ga": {"I": "3/2", "γ/2π_MHz/T": 10.248, "Q_barn": 0.171, "natural_abundance_percent": 60.108, "tests_on_radicals": {"with s-like spin": {"all_electron_a_in_HSE06_MHz": 1783, "VASP's_error_percent": {"HSE06": -1, "r²SCAN": -3, "PBEsol": 0}}, "with pure p spin": {"all_electron_a_in_HSE06_MHz": -310, "VASP's_error_percent": {"HSE06": 22, "r²SCAN": 31, "PBEsol": 5}}, "VASP's_error_in_b_in_HSE06_percent": -2}}, "²⁷Al": {"I": "5/2", "γ/2π_MHz/T": 11.103, "Q_barn": 0.1466, "natural_abundance_percent": 100.0, "tests_on_radicals": {"with s-like spin": {"all_electron_a_in_HSE06_MHz": 640, "VASP's_error_percent": {"HSE06": -1, "r²SCAN": -5, "PBEsol": 0}}, "with pure p spin": {"all_electron_a_in_HSE06_MHz": -118, "VASP's_error_percent": {"HSE06": 4, "r²SCAN": 11, "PBEsol": -4}}, "VASP's_error_in_b_in_HSE06_percent": 0}}, "¹⁷O": {"I": "5/2", "γ/2π_MHz/T": -5.774, "Q_barn": -0.0256, "natural_abundance_percent": 0.038, "tests_on_radicals": {"with s-like spin": {"all_electron_a_in_HSE06_MHz": -275, "VASP's_error_percent": {"HSE06": 3, "r²SCAN": 15, "PBEsol": 6}}, "with pure p spin": {"all_electron_a_in_HSE06_MHz": -58.8, "VASP's_error_percent": {"HSE06": 5, "r²SCAN": 69, "PBEsol": 19}}, "VASP's_error_in_b_in_HSE06_percent": 2}}}, "about_the_shells": "No symmetry was imposed on the runs. The approximate point group has those of the crystal's operations that keep the nearby atoms within 0.07 Å (0.2 Å in a flexible network, if its bonds match), and the main spins and their couplings within 15%, in HSE06 or on a mesh if one was run. Spins and tensors are averaged over it, since the supercell and its k-point often have less symmetry than the defect. Where they split like nuclei by more than that, the group found is too low. A shell is the nuclei of one element that lie about as far from the defect's middle and whose principal values match within about 5% of the largest, by symmetry or by chance. Its values are their mean, and its place, neighbours and axis are those of one of them. Only the defect's own atoms, those with the most spin and the most strongly coupled are given, and none that lies nearly as close to the defect's image in the next cell. The values are for one frozen structure, whose spin can be gathered on fewer atoms than ESR finds. A real centre that hops or tunnels between like distortions shows their average, and one on another of the host's sites may differ.", "approximate_point_group": "C1", "shells": [{"nucleus": "⁶⁹Ga", "count": 1, "role": "the defect's own and the one with the most spin in HSE06", "place_Å": "0.34 0.40 -0.17", "neighbours": "3 O at 1.99 to 2.21 Å", "spin_on_each_atom": {"HSE06": 0.295, "DD-PBE0": 0.296, "r²SCAN": 0.289, "PBEsol": 0.285}, "spin_in_its_sphere_in_HSE06": {"s": 0.034, "p": 0.178, "d": 0.022}, "isotropic_a_MHz": {"HSE06": 620, "DD-PBE0": 589, "r²SCAN": 681, "PBEsol": 790}, "axial_b_MHz": {"HSE06": 114, "DD-PBE0": 116, "r²SCAN": 116, "PBEsol": 108}, "principal_values_in_HSE06_MHz": [848, 517, 496], "axis_of_b_in_HSE06": "0.61 -0.43 0.67", "quadrupole_coupling_eQVzz/h_MHz": {"HSE06": 59.9, "DD-PBE0": 61.1, "r²SCAN": 60.0, "PBEsol": 55.5}, "η_in_HSE06": 0.43}, {"nucleus": "²⁷Al", "count": 1, "place_Å": "0.64 -1.84 1.08", "from_the_nearest_atom_with_the_most_spin_Å": 2.59, "neighbours": "5 O at 1.87 to 2.02 Å", "spin_on_each_atom": {"HSE06": 0.232, "DD-PBE0": 0.233, "r²SCAN": 0.243, "PBEsol": 0.222}, "spin_in_its_sphere_in_HSE06": {"s": 0.064, "p": 0.056, "d": 0.011}, "isotropic_a_MHz": {"HSE06": 610, "DD-PBE0": 607, "r²SCAN": 629, "PBEsol": 612}, "axial_b_MHz": {"HSE06": 23.5, "DD-PBE0": 23.8, "r²SCAN": 24.5, "PBEsol": 21.5}, "principal_values_in_HSE06_MHz": [657, 587, 586], "axis_of_b_in_HSE06": "-0.38 0.82 -0.44", "quadrupole_coupling_eQVzz/h_MHz": {"HSE06": -7.73, "DD-PBE0": -7.92, "r²SCAN": -7.86, "PBEsol": -6.71}, "η_in_HSE06": 0.26}, {"nucleus": "²⁷Al", "count": 1, "place_Å": "-1.81 -0.29 -1.27", "from_the_nearest_atom_with_the_most_spin_Å": 2.51, "neighbours": "5 O at 1.79 to 2.09 Å", "spin_on_each_atom": {"HSE06": 0.137, "DD-PBE0": 0.14, "r²SCAN": 0.134, "PBEsol": 0.12}, "spin_in_its_sphere_in_HSE06": {"s": 0.031, "p": 0.034, "d": 0.012}, "isotropic_a_MHz": {"HSE06": 292, "DD-PBE0": 295, "r²SCAN": 284, "PBEsol": 277}, "axial_b_MHz": {"HSE06": 15.3, "DD-PBE0": 15.8, "r²SCAN": 15.1, "PBEsol": 13.0}, "principal_values_in_HSE06_MHz": [323, 277, 277], "axis_of_b_in_HSE06": "0.78 0.07 0.62", "quadrupole_coupling_eQVzz/h_MHz": {"HSE06": -5.43, "DD-PBE0": -5.58, "r²SCAN": -5.3, "PBEsol": -4.81}, "η_in_HSE06": 0.93}, {"nucleus": "¹⁷O", "count": 1, "place_Å": "-1.02 0.99 -2.25", "from_the_nearest_atom_with_the_most_spin_Å": 2.56, "neighbours": "3 Al at 1.75 to 1.85 Å", "spin_on_each_atom": {"HSE06": 0.081, "DD-PBE0": 0.081, "r²SCAN": 0.082, "PBEsol": 0.082}, "spin_in_its_sphere_in_HSE06": {"s": 0.011, "p": 0.052}, "isotropic_a_MHz": {"HSE06": -99.6, "DD-PBE0": -101, "r²SCAN": -103, "PBEsol": -93.5}, "core's_part_of_a_in_HSE06_MHz": 7.66, "axial_b_MHz": {"HSE06": -11.3, "DD-PBE0": -11.3, "r²SCAN": -11.7, "PBEsol": -11.1}, "principal_values_in_HSE06_MHz": [-122, -88.5, -88.3], "axis_of_b_in_HSE06": "0.32 -0.28 0.90", "quadrupole_coupling_eQVzz/h_MHz": {"HSE06": 3.1, "DD-PBE0": 3.12, "r²SCAN": 2.96, "PBEsol": 2.86}, "η_in_HSE06": 0.36}, {"nucleus": "¹⁷O", "count": 1, "place_Å": "1.38 -0.54 2.44", "from_the_nearest_atom_with_the_most_spin_Å": 2.96, "neighbours": "4 Al at 1.85 to 2.02 Å", "spin_on_each_atom": {"HSE06": 0.045, "DD-PBE0": 0.045, "r²SCAN": 0.045, "PBEsol": 0.044}, "spin_in_its_sphere_in_HSE06": {"s": 0.005, "p": 0.025}, "isotropic_a_MHz": {"HSE06": -43.1, "DD-PBE0": -43.6, "r²SCAN": -45.0, "PBEsol": -41.6}, "core's_part_of_a_in_HSE06_MHz": 3.99, "axial_b_MHz": {"HSE06": -5.78, "DD-PBE0": -5.83, "r²SCAN": -5.96, "PBEsol": -5.52}, "principal_values_in_HSE06_MHz": [-54.6, -37.3, -37.2], "axis_of_b_in_HSE06": "0.54 0.05 0.84", "quadrupole_coupling_eQVzz/h_MHz": {"HSE06": 2.75, "DD-PBE0": 2.78, "r²SCAN": 2.62, "PBEsol": 2.51}, "η_in_HSE06": 0.41}, {"nucleus": "¹⁷O", "count": 1, "place_Å": "-0.17 2.49 0.21", "from_the_nearest_atom_with_the_most_spin_Å": 2.18, "neighbours": "3 Al at 1.82 to 1.91 Å and 1 Ga at 2.18 Å", "spin_on_each_atom": {"HSE06": 0.027, "DD-PBE0": 0.027, "r²SCAN": 0.028, "PBEsol": 0.031}, "spin_in_its_sphere_in_HSE06": {"s": 0.004, "p": 0.015}, "isotropic_a_MHz": {"HSE06": -40.6, "DD-PBE0": -39.8, "r²SCAN": -43.9, "PBEsol": -45.7}, "core's_part_of_a_in_HSE06_MHz": 2.01, "axial_b_MHz": {"HSE06": -3.54, "DD-PBE0": -3.54, "r²SCAN": -3.76, "PBEsol": -3.83}, "principal_values_in_HSE06_MHz": [-47.7, -37.1, -37.0], "axis_of_b_in_HSE06": "-0.02 0.93 0.37", "quadrupole_coupling_eQVzz/h_MHz": {"HSE06": 1.86, "DD-PBE0": 1.86, "r²SCAN": 1.77, "PBEsol": 1.76}, "η_in_HSE06": 0.26}, {"nucleus": "¹⁷O", "count": 1, "place_Å": "2.29 -1.71 0.20", "from_the_nearest_atom_with_the_most_spin_Å": 2.9, "neighbours": "4 Al at 1.83 to 2.00 Å", "spin_on_each_atom": {"HSE06": 0.031, "DD-PBE0": 0.032, "r²SCAN": 0.031, "PBEsol": 0.031}, "spin_in_its_sphere_in_HSE06": {"s": 0.004, "p": 0.017}, "isotropic_a_MHz": {"HSE06": -38.1, "DD-PBE0": -38.4, "r²SCAN": -39.6, "PBEsol": -37.3}, "core's_part_of_a_in_HSE06_MHz": 2.53, "axial_b_MHz": {"HSE06": -4.02, "DD-PBE0": -4.08, "r²SCAN": -4.11, "PBEsol": -3.77}, "principal_values_in_HSE06_MHz": [-46.2, -34.2, -34.1], "axis_of_b_in_HSE06": "0.95 -0.31 -0.05", "quadrupole_coupling_eQVzz/h_MHz": {"HSE06": 2.26, "DD-PBE0": 2.27, "r²SCAN": 2.15, "PBEsol": 2.08}, "η_in_HSE06": 0.55}, {"nucleus": "¹⁷O", "count": 1, "place_Å": "-2.56 0.87 0.17", "from_the_nearest_atom_with_the_most_spin_Å": 2.95, "neighbours": "4 Al at 1.85 to 2.01 Å", "spin_on_each_atom": {"HSE06": 0.033, "DD-PBE0": 0.033, "r²SCAN": 0.031, "PBEsol": 0.03}, "spin_in_its_sphere_in_HSE06": {"s": 0.004, "p": 0.016}, "isotropic_a_MHz": {"HSE06": -37.8, "DD-PBE0": -38.6, "r²SCAN": -38.0, "PBEsol": -34.9}, "core's_part_of_a_in_HSE06_MHz": 2.3, "axial_b_MHz": {"HSE06": -3.89, "DD-PBE0": -4.01, "r²SCAN": -3.79, "PBEsol": -3.37}, "principal_values_in_HSE06_MHz": [-45.6, -34.0, -33.9], "axis_of_b_in_HSE06": "0.86 -0.30 -0.42", "quadrupole_coupling_eQVzz/h_MHz": {"HSE06": 2.44, "DD-PBE0": 2.44, "r²SCAN": 2.34, "PBEsol": 2.31}, "η_in_HSE06": 0.6}], "agreement_between_methods": {"about": "Each is against HSE06. The overlap is 1 − Σ|s − s′|/Σ(|s| + |s′|) over all atoms, and is 1 where their spins are the same. The counts and the mean are over the shells above that have a principal value of 5 MHz or more in HSE06, and the mean is of the changes' sizes, in the principal value whose axis lies nearest to that of HSE06's largest.", "DD-PBE0": {"overlap_of_the_atoms'_spins": 0.99, "shells_with_the_same_sign_of_a": "8 of 8", "same_strongest_shell": true, "mean_change_in_the_largest_principal_value_percent": 2}, "r²SCAN": {"overlap_of_the_atoms'_spins": 0.98, "shells_with_the_same_sign_of_a": "8 of 8", "same_strongest_shell": true, "mean_change_in_the_largest_principal_value_percent": 4}, "PBEsol": {"overlap_of_the_atoms'_spins": 0.96, "shells_with_the_same_sign_of_a": "8 of 8", "same_strongest_shell": true, "mean_change_in_the_largest_principal_value_percent": 7}}, "host_crystal": {"space_group": "R-3c", "primitive_cell_Å": ["-4.7596 0.0000 0.0000", "2.3798 -4.1219 0.0000", "-2.3798 1.3740 4.3321"], "supercell_matrix": [[-2, -3, -1], [0, 2, -1], [3, 0, -1]], "nearest_image_Å": 12.7}, "run_times": ["a rough start in PBEsol or PBEsol+U, an HSE06 relaxation, and the couplings in HSE06 and then in the three other methods, in VASP (189 atoms): 4,707 s on 16 vCPUs (AMD EPYC)."]}